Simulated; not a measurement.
{"formula": "Na3GdBr3Cl3", "space_group": "R3", "property": "electric field gradients and quadrupole couplings", "method": {"name": "r²SCAN+rVV10", "program": "dft", "known_error": "In our tests on 74 crystals, none a known magnet or with a U, 83 quadrupole couplings lay typically 10% from the measured ones, but small ones can be far off, and in four salts with nearly degenerate d orbitals Fe's Mössbauer splittings were mostly 1.6 to 3 times too large."}, "notes": ["The gradients are for atoms at rest. Vzz is the tensor's principal value of largest size. A coupling is the size of eQVzz/h, for the isotope's tabulated quadrupole moment Q (Stone, IAEA, INDC(NDS)-0833, 2021). A site's number counts its element's sites in the structure's order.", "Spin–orbit coupling is left out, which can move the gradients at and beside Gd. In our tests it moved some heavy elements' by next to nothing, and Bi's in Bi₂Se₃ by over half.", "The gradient at Gd is less sure than the known error says: in our tests on three metals, Gd's was 0.4 to 1.6 times the measured one.", "The gradients are those of the magnetic state, whose order, uneven filling of the orbitals or slight distortion can give a site a gradient or an asymmetry that the structure's symmetry forbids. Where it makes a site's atoms differ, the largest is given. An NQR line leaves out the hyperfine field of that order, which would split it.", "The remaining notes are on the crystal's structure and ground state.", "The gap of a halide in r²SCAN+rVV10 is typically 25 to 35% too narrow, by our tests.", "r²SCAN+rVV10 can choose the wrong magnetic order, or give one to a crystal that really has none."], "caution": "Some of these results are doubtful; see the notes after them.", "structure": {"cell": {"a": 7.082, "c": 19.182}, "sites": [["Na", "3a", 0, 0, 0], ["Na", "3a", 0, 0, 0.1828], ["Na", "3a", 0, 0, 0.4828], ["Gd", "3a", 0, 0, 0.6866], ["Br", "9b", 0.025, 0.6682, 0.2592], ["Cl", "9b", 0.0313, 0.3396, 0.7576]], "relaxed_in": "r²SCAN+rVV10", "starting_structure": "a calculated one, made by putting other elements into a structure from the Materials Project or the Crystallography Open Database and relaxing it with the learned potential PET-OMat"}, "values": {"sites": {"Na1": {"Vzz_1e21_V_per_m2": 0.145, "asymmetry": 0.0, "isotope": "23Na", "quadrupole_coupling_size_MHz": 0.365, "highest_NQR_line_MHz": 0.182}, "Na2": {"Vzz_1e21_V_per_m2": 0.086, "asymmetry": 0.0, "isotope": "23Na", "quadrupole_coupling_size_MHz": 0.216, "highest_NQR_line_MHz": 0.108}, "Na3": {"Vzz_1e21_V_per_m2": 0.189, "asymmetry": 0.0, "isotope": "23Na", "quadrupole_coupling_size_MHz": 0.476, "highest_NQR_line_MHz": 0.238}, "Gd": {"Vzz_1e21_V_per_m2": 1.12, "asymmetry": 0.0, "isotope": "155Gd", "quadrupole_coupling_size_MHz": 34.4, "highest_NQR_line_MHz": 17.2}, "Br": {"Vzz_1e21_V_per_m2": 7.61, "asymmetry": 0.76, "isotope": "79Br", "quadrupole_coupling_size_MHz": 56.8, "highest_NQR_line_MHz": 31.1}, "Cl": {"Vzz_1e21_V_per_m2": 3.49, "asymmetry": 0.92, "Vzz_axis": "towards a neighbouring Gd", "isotope": "35Cl", "quadrupole_coupling_size_MHz": 6.89, "highest_NQR_line_MHz": 3.9}}}, "ground_state": {"method": "r²SCAN+rVV10", "program": "dft", "energy_above_hull_meV_per_atom": 31, "magnetic_order": "ferromagnetic", "kind_of_order_is_decided_in_this_method": false}, "notes_on_the_results": {"notes": ["By Löwdin's projections, Cl's p orbital along the axis of Vzz holds 1.82 electrons, and the two across it 1.90 each on average. These counts move charge from anions to cations, so they compare only between sites with like neighbours, and to about 0.03 electron. In our tests an imbalance of under 0.2 electron followed the gradient poorly.", "Where the asymmetry is near 1, Vzz's sign and axis say little.", "The remaining notes are on the crystal's structure and ground state.", "The magnetic order is undecided, since the lowest states are too close to rank with confidence. The spins lie 7.1 Å or more apart and hardly couple, so they would be paramagnetic at all but the lowest temperatures."]}, "run_times": {"this_property": ["r²SCAN+rVV10 single point with electric field gradients (10 atoms, 200 k-points, spin-polarised): 43 s on 16 vCPUs (Intel Xeon).", "r²SCAN+rVV10 single point (10 atoms, 200 k-points, spin-polarised): 75 s on 16 vCPUs (Intel Xeon).", "Together these used 31 vCPU-minutes."]}}